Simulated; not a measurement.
{"formula": "Tl2LaPmS4", "space_group": "P2/m", "property": "electric field gradients and quadrupole couplings", "method": {"name": "r²SCAN+rVV10", "program": "our DFT code", "known_error": "In our tests on 74 crystals, 83 quadrupole couplings of various elements lay typically 10% from the measured ones, and within 25% four times in five, though small ones can be far off."}, "notes": ["The gradients are for atoms at rest. Vzz is the tensor's principal value of largest size. A coupling is the size of eQVzz/h, for the isotope's tabulated quadrupole moment Q (Stone, IAEA, INDC(NDS)-0833, 2021). A site's number counts its element's sites in the structure's order.", "Spin–orbit coupling is left out, which can move the gradients at and beside Tl. In our tests it moved some heavy elements' by next to nothing, and Bi's in Bi₂Se₃ by over half.", "We haven't compared a gradient at Tl1 and Tl2 with measurement, so the known error doesn't cover it.", "Any hyperfine field from the 4f moments of Pm is left out.", "The remaining notes are on the crystal's structure and ground state.", "Pm is calculated as trivalent, with its 4f electrons held in the core, so their moment and levels are left out. Its PAW file is pslibrary's, regenerated with an added f projector that was set by agreement with VASP.", "The gap in r²SCAN+rVV10 is typically 20 to 30% too narrow, by our tests.", "The ground state's values with spin–orbit coupling are our DFT code's without it, plus the changes that VASP finds in r²SCAN, since our DFT code can't add it with our PAW files that hold 4f electrons in the core."], "caution": "Some of these results are doubtful; see the notes after them.", "structure": {"cell": {"a": 7.246, "b": 4.181, "c": 7.783, "beta": 108.05}, "sites": [["Tl", "1a", 0, 0, 0], ["Tl", "1e", 0.5, 0.5, 0], ["La", "1f", 0, 0.5, 0.5], ["Pm", "1g", 0.5, 0, 0.5], ["S", "2m", 0.2417, 0, 0.7079], ["S", "2n", 0.2699, 0.5, 0.2936]], "relaxed_in": "r²SCAN+rVV10", "starting_structure": "a calculated one from the Alexandria database"}, "values": {"sites": {"Tl1": {"Vzz_1e21_V_per_m2": -5.6, "asymmetry": 0.06}, "Tl2": {"Vzz_1e21_V_per_m2": -6.07, "asymmetry": 0.03}, "La": {"Vzz_1e21_V_per_m2": 5.25, "asymmetry": 0.16, "Vzz_axis": "at 61° to its shortest bond (to S)", "isotope": "139La", "quadrupole_coupling_size_MHz": 26.2, "highest_NQR_line_MHz": 5.59}, "Pm": {"Vzz_1e21_V_per_m2": null}, "S1": {"Vzz_1e21_V_per_m2": 1.35, "asymmetry": 0.62, "isotope": "33S", "quadrupole_coupling_size_MHz": 2.26, "highest_NQR_line_MHz": 1.2}, "S2": {"Vzz_1e21_V_per_m2": -0.99, "asymmetry": 0.9, "isotope": "33S", "quadrupole_coupling_size_MHz": 1.66, "highest_NQR_line_MHz": 0.937}}}, "ground_state": {"method": "r²SCAN+rVV10", "program": "our DFT code", "energy_above_hull_meV_per_atom": 7, "magnetic_order_without_4f_moments": "none"}, "notes_on_the_results": {"notes": ["In 10²¹ V/m², Vzz comes out as +4.27 (asymmetry 0.00) at Pm. That isn't given as a value, since the 4f electrons are frozen as a round shell, which leaves out their own gradient.", "Where the asymmetry is near 1, Vzz's sign and axis say little."]}, "run_times": {"this_property": ["Our DFT code, r²SCAN+rVV10 single point with electric field gradients (8 atoms, 168 k-points): 29 s on 4 vCPUs (Intel Xeon)."]}}